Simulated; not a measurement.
{"formula": "Tl3Cu2SnBr9", "space_group": "P-3m1", "property": "plasma frequency and Fermi velocity", "method": {"name": "r²SCAN+rVV10", "program": "The DFT code and BoltzTraP2 26.3.1", "known_error": "In our tests on 28 metals, its plasma frequencies missed the measured ones by 13% in the median and were mostly too high, most of all in the magnets Fe and FeSn, at 1.7 and 2.6 times the measured."}, "notes": ["BoltzTraP2 interpolated the bands from 394 irreducible k-points. The sums over the Fermi surface are at 300 K, without spin–orbit coupling. The plasma frequency is Drude's, unscreened. All electrons are taken to have one mean free path λ, which isn't calculated. Correlations that make electrons heavier are left out.", "These are the figures of the magnetic order that is given, and can change much with that order.", "The remaining notes are on the crystal's structure and ground state.", "r²SCAN binds monovalent Cu in halides too weakly against divalent Cu and the metal, by 0.3 to 0.5 eV for each Cu atom in our tests against measurement. So it makes the real CuCl, CuBr and CuI unstable, and halides with less Cu too stable.", "Without a U, r²SCAN+rVV10 can turn an insulating oxide or halide with moments into a metal.", "r²SCAN+rVV10 can give a metal moments that are too large, or that the real one lacks, and can choose the wrong order."], "caution": "The crystal's structure or ground state is in some doubt; see the notes after the results.", "values": {"plasma_frequency_eV": 1.73, "rms_fermi_velocity_1e5_m_per_s": 3.89, "resistivity_times_mean_free_path_1e-16_ohm_m2": 70.2, "lowest_plasma_frequency_eV": 1.49, "highest_plasma_frequency_eV": 1.84, "resistivity_times_mean_free_path_along_best_axis_1e-16_ohm_m2": 64.9, "resistivity_times_mean_free_path_along_worst_axis_1e-16_ohm_m2": 83.7, "spin_polarisation_of_current_percent": -22}, "structure": {"cell": {"a": 7.36, "c": 9.086}, "sites": [["Tl", "1a", 0, 0, 0], ["Tl", "2d", "1/3", "2/3", 0.292], ["Cu", "2d", "1/3", "2/3", 0.848], ["Sn", "1b", 0, 0, 0.5], ["Br", "3e", 0.5, 0, 0], ["Br", "6i", 0.1714, 0.8286, 0.6736]], "relaxed_in": "r²SCAN+rVV10", "starting_structure": "a calculated one from the Alexandria database"}, "ground_state": {"method": "r²SCAN+rVV10", "program": "dft", "energy_above_hull_meV_per_atom": 43, "magnetic_order": "ferromagnetic", "kind_of_order_is_decided_in_this_method": false}, "notes_on_the_results": {"notes": ["The plasma frequency is 1.84 eV in the ab plane and 1.49 along c, with a root mean square of 1.73.", "The resistivity times λ is 64.9 × 10⁻¹⁶ Ω m² in the ab plane and 83.7 along c, with a harmonic mean of 70.2.", "The mean plasma frequency is 1.08 eV for the majority spin and 1.35 eV for the minority spin, which add in squares. In these sums the two spins have 0.03 and 0.18 states per eV and atom, with root-mean-square velocities of 6.06 and 3.31 × 10⁵ m/s. With one relaxation time, the current's spin polarisation is 22%, in favour of the minority spin.", "The remaining notes are on the crystal's structure and ground state.", "The magnetic order is undecided, since the lowest states are too close to rank with confidence.", "The ground state's Fermi level lies about 1.3 eV below a gap of about 0.8 eV, with 2 holes between them for every 15 atoms.", "Spin–orbit coupling takes the ground state's density of states at the Fermi level from 0.22 to 0.28 per eV per atom.", "The moments vanish in a run with spin–orbit coupling, so the magnetic order that is given may exist only without it."]}, "run_times": {"this_property": ["r²SCAN+rVV10 single point with band energies, 7 runs (15 atoms, 288 k-points, spin-polarised): from 32 s (bands at 31 k-points) to 1.9 min (bands at 320 k-points) on 16 vCPUs (Intel Xeon), summing to 8.8 min.", "BoltzTraP2, band interpolation and Boltzmann transport, 4 runs (15 atoms, 6 bands): from 2 s (31 irreducible k-points) to 3 s (394 irreducible k-points) on 4 vCPUs, summing to 11 s.", "Together these used 2.4 vCPU-hours."]}}